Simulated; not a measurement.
{"formula": "HfZr2Pd5", "space_group": "Pbam", "property": "electric field gradients and quadrupole couplings", "method": {"name": "r²SCAN", "program": "our DFT code", "known_error": "In our tests on 74 crystals, 83 quadrupole couplings of various elements lay typically 10% from the measured ones, and within 25% four times in five, though small ones can be far off."}, "notes": ["The gradients are for atoms at rest. Vzz is the tensor's principal value of largest size. A coupling is the size of eQVzz/h, for the isotope's tabulated quadrupole moment Q (Stone, IAEA, INDC(NDS)-0833, 2021). A site's number counts its element's sites in the structure's order.", "Spin–orbit coupling is left out, which can move the gradients at and beside Hf. In our tests it moved some heavy elements' by next to nothing, and Bi's in Bi₂Se₃ by over half."], "caution": "Some of these results are doubtful; see the notes after them.", "values": {"sites": {"Hf": {"Vzz_1e21_V_per_m2": -16.7, "asymmetry": 0.66, "Vzz_axis": "along c", "isotope": "177Hf", "quadrupole_coupling_size_MHz": 1364, "highest_NQR_line_MHz": 279}, "Zr": {"Vzz_1e21_V_per_m2": 3.4, "asymmetry": 0.07, "isotope": "91Zr", "quadrupole_coupling_size_MHz": 14.5, "highest_NQR_line_MHz": 4.34}, "Pd1": {"Vzz_1e21_V_per_m2": 4.28, "asymmetry": 0.85, "isotope": "105Pd", "quadrupole_coupling_size_MHz": 68.2, "highest_NQR_line_MHz": 18.5}, "Pd2": {"Vzz_1e21_V_per_m2": 4.41, "asymmetry": 0.95, "isotope": "105Pd", "quadrupole_coupling_size_MHz": 70.4, "highest_NQR_line_MHz": 18.8}, "Pd3": {"Vzz_1e21_V_per_m2": 13.1, "asymmetry": 0.45, "isotope": "105Pd", "quadrupole_coupling_size_MHz": 209, "highest_NQR_line_MHz": 60.4}}}, "structure": {"cell": {"a": 5.66, "b": 10.44, "c": 4.725}, "sites": [["Hf", "2a", 0, 0, 0], ["Zr", "4h", 0.1532, 0.35, 0.5], ["Pd", "2c", 0, 0.5, 0], ["Pd", "4g", 0.1965, 0.7432, 0], ["Pd", "4h", 0.1748, 0.0923, 0.5]], "relaxed_in": "r²SCAN", "starting_structure": "a calculated one from the Alexandria database"}, "ground_state": {"method": "r²SCAN", "program": "our DFT code", "energy_above_hull_meV_per_atom": 76, "magnetic_order": "none"}, "notes_on_the_results": {"notes": ["The gradient at Pd1, Pd2 and Pd3 is what is left of large parts that cancel. In our repeats of gradients over 0.3 × 10²¹ V/m² that passed our other checks, our DFT code's and VASP's sizes differed by over a quarter at 3 of 36 sites of Pd and 12 of 55 of Pt.", "At Zr, Pd1, Pd2 and Pd3, a coarser mesh of k-points may change the gradient by up to a quarter, or by 0.04 × 10²¹ V/m² where it is small.", "Where the asymmetry is near 1, Vzz's sign and axis say little."]}, "run_times": {"this_property": ["Our DFT code, r²SCAN single point with electric field gradients, 2 runs (16 atoms): 28 s (336 k-points) and 62 s (660 k-points) on 16 vCPUs (Intel Xeon)."]}}